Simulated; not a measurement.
{"formula": "SnGeO4", "space_group": "I4_1md", "property": "point defect", "of": {"defect": "interstitial Ge"}, "method": {"name": "HSE06 supercell at one k-point, with the atoms held where r²SCAN left them after a search in PBEsol, and corrected for its size", "program": "VASP 6.6.1, with our DFT code for the band gap and the permittivities, and pydefect 0.10.1 for the correction"}, "notes": ["Charges from +4 to 0 were calculated, in a supercell of 96 atoms whose images lie 11.0 Å apart. There, at one mean-value k-point, away from Γ, VASP relaxed 19 defect structures with PBEsol, and then, with r²SCAN, the best at each charge that the defect held. A relaxation stops, often at its first step in the second functional, once it is predicted to gain under 4 meV more in the first or 8 meV in the second, and that gain is counted. One that runs out of steps may have up to 50 meV left. The size correction (after Kumagai and Oba) uses a static permittivity of 10.1 to 17.8 by axis.", "Only its likeliest places were calculated, so a lower one may have been missed. Only the nearest neighbours are listed, so longer bonds may be left out.", "The remaining notes are on the crystal's structure and ground state.", "The gap of an oxide of Zn, Cd, In or tetravalent Sn in r²SCAN is often half the real one."], "caution": "Some of these results are doubtful; see the notes after them.", "structure": {"cell": {"a": 6.506, "c": 6.074}, "sites": [["Sn", "4a", 0, 0, 0], ["Ge", "4a", 0, 0, 0.497], ["O", "8b", 0, 0.1902, 0.2671], ["O", "8b", 0, 0.1944, 0.7327]], "relaxed_in": "r²SCAN", "starting_structure": "a calculated one from the Alexandria database"}, "values": {"host_band_gap_eV": 3.06, "stable_charges": [4, 2, 1, 0], "further_charges_may_be_stable": true, "transition_levels": [{"charges": "+4/+2", "above_valence_band_eV": 1.97, "below_conduction_band_eV": 1.09}, {"charges": "+2/+1", "above_valence_band_eV": 3.0, "below_conduction_band_eV": 0.06, "kind": "shallow donor"}, {"charges": "+1/0", "above_valence_band_eV": 3.04, "below_conduction_band_eV": 0.01, "kind": "shallow donor"}]}, "ground_state": {"method": "r²SCAN", "program": "our DFT code", "energy_above_hull_meV_per_atom": 50, "magnetic_order": "none"}, "notes_on_the_results": {"notes": ["VASP then ran HSE06 on five of the defect's structures and on the perfect cell, with the atoms held. Those are the states that were stable in r²SCAN or might become so, and the hybrid hasn't tested any other charge. The valence-band top is the perfect cell's highest level, moved by r²SCAN's step from its k-point to the true top, and the gap of 3.1 eV is HSE06's by our DFT code. These values leave out spin–orbit coupling, which hardly changes the ground state's gap.", "As the Fermi level rises through the gap, the defect's charge goes from +4 to +2, then +1, then 0. (+4/+2) lies 1.97 eV above the valence-band top and 1.09 eV below the conduction-band bottom. It takes more than one electron at once (negative U), and there the charge +3 lies 0.34 eV higher. (+2/+1) is shallow: no deeper state of its electron was found, and a hydrogen-like model with a calculated band mass of 0.24 free-electron masses binds it by roughly 0.06 eV. (+1/0) is shallow: no deeper state of its electron was found, and a hydrogen-like model with a calculated band mass of 0.24 free-electron masses binds it by roughly 0.015 eV. No negative state was found to be stable in the gap.", "Counting from the valence-band top, the study from r²SCAN's energies, in the same gap, has (+4/+2) at 1.99 eV; (+2/+1) shallow, about 0.06 eV from the conduction-band bottom by a hydrogen-like model; (+1/0) shallow, about 0.015 eV from the conduction-band bottom by a hydrogen-like model.", "At a charge of +2, it has 4 O at 1.82 to 2.01 Å, and one Ge atom has moved 1.1 Å away from it. At a charge of +4, it has 6 O at 1.81 to 1.97 Å.", "In HSE06 some of the charge is in a band at a charge of +1, so that state is left out.", "No run was made at a negative charge, since the search stops where PBEsol shows no level of the defect's own for more electrons, so such a state isn't ruled out.", "These further numbers aren't settled. A state at a charge of +1 isn't counted, since some of the charge is in a band. If it is counted, then by HSE06's own states, at +4, +3, +2 and +1, (+2/+1) lies 0.76 eV inside the conduction band. The energy of so spread an electron depends on the cell. At its one k-point, the perfect crystal's lowest empty level lies 1.02 eV above the conduction-band bottom, and the electron gains up to 0.13 eV by exchange with itself.", "A shallow level's depth isn't the hybrid's own, since the model takes its mass and permittivity from the study in r²SCAN. HSE06 often makes so wide a gap too narrow, by a few tenths of an eV or, in the widest, by over 2 eV, so levels may lie further from one edge or both than is given, and one just inside the true gap may be missed."], "on_the_method": {"known_error": "This sort of defect wasn't checked systematically, but donors' levels deeper than 0.1 eV were 0.3 eV from measured ones on average, and anion vacancies' 0.5 eV."}}, "run_times": {"this_property": ["Our DFT code, r²SCAN single point (12 atoms, 4×4×4 k-mesh): 8 s on 4 vCPUs (AMD EPYC).", "Our DFT code, HSE06 single point (12 atoms, 4×4×4 k-mesh): 16 s on 16 vCPUs (AMD EPYC).", "Our DFT code, r²SCAN single point with band energies (12 atoms, 192 k-points, bands at 4 k-points): 11 s on 4 vCPUs (AMD EPYC).", "Our DFT code, r²SCAN DFPT Γ-point phonons, permittivity and Born charges with their ground state (12 atoms, 5×5×5 k-mesh, further k-points of its own for the field's response): 35 s on 16 vCPUs (AMD EPYC).", "pydefect, finite-size charge corrections, 28 runs: 2 to 4 s each on 4 vCPUs (Intel Xeon), summing to 63 s.", "Its runs, timed or not, include those on the perfect crystal, and the semilocal search for the defect's structures."]}}